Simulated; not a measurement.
{"formula": "Ag7Zn2GaSn2", "space_group": "Cmmm", "property": "optical response and colour of a metal", "method": {"name": "r²SCAN", "program": "dft", "known_error": "In our tests on 21 metals, its reflectance near 633 nm missed the measured one by 4 percentage points in the median, but by 19 to 28 in copper, TiN and AuAl₂, and in an earlier test by 38 in VN."}, "notes": ["The spectrum is that of independent particles, without local fields or spin–orbit coupling. The free electrons' damping isn't calculated, but taken as 0.1 eV. The transitions between bands are smeared by 0.1 eV, and their lifetimes, which would smooth peaks and dips, are left out.", "A reflectance is a flat surface's at normal incidence, and the colour is that of its mirror reflection in daylight. They and ε are means over polarisations. The film is free-standing and has that mean ε, and the sunlight is AM1.5G. The sphere is far smaller than the wavelength, and a value for a range is a mean over photon energy.", "r²SCAN puts the filled d bands of Ag too high, so any transitions from them begin too low, in a true metal by some tenths of an eV.", "The lowest plasmon is taken as the first energy at which ε₁ rises through zero with an ε₂ under 2, or under 5 if that zero is sharp. The strongest peak of energy loss can lie far higher. Over 8 eV ε₁ often grazes zero, so the plasmon can be many eV wide, and another zero could have counted. Its energy hasn't been tested against measurement.", "The remaining notes are on the crystal's structure and ground state.", "r²SCAN puts grey tin, the reference for Sn, about 0.1 eV per atom too far below white tin, the metal (against the real difference in Mehl et al., arXiv:2010.07168). So a metal's formation energy can be about 0.1 eV too high for each Sn atom, as our fit to measured intermetallics also finds, with a wide scatter. That changes its energy above the hull only where elemental Sn is a competing phase."], "values": {"unscreened_plasma_energy_of_free_electrons_eV": 6.74, "least_unscreened_plasma_energy_over_polarisations_eV": 6.02, "polarisation_of_plasmon_and_onset": "along a", "lowest_plasmon_eV": 10.23, "interband_onset_eV": null, "reflectance_percent": {"450 nm": 67, "550 nm": 76, "633 nm": 79, "650 nm": 79}, "permittivity_at_633_nm": {"ε1": -20, "ε2": 15}, "interband_ε2": {"0.5 eV": 71, "0.75 eV": 77, "1 eV": 55, "1.25 eV": 34, "1.5 eV": 23, "2 eV": 14, "3 eV": 8.1, "5 eV": 3.8}, "plasmonic_quality_−ε1/ε2_at_633_nm": 1.3, "colour_CIELAB": {"L*": 90, "a*": 0, "b*": 6, "C*": 6}, "sunlight_absorbed_by_an_opaque_piece_percent": 21, "daylight_through_a_10_nm_film_percent": 26, "width_of_hyperbolic_range_eV": 0.0, "absorption_of_a_small_sphere_in_water_um2_per_um3": {"400 to 700 nm": 16, "700 to 1350 nm": 2.2}, "mean_interband_ε2_from_800_to_2500_nm": 51}, "structure": {"cell": {"a": 5.765, "b": 6, "c": 12.824}, "sites": [["Ag", "2a", 0, 0, 0], ["Ag", "4h", 0.2372, 0, 0.5], ["Ag", "8m", 0.25, 0.25, 0.1561], ["Zn", "4k", 0, 0, 0.3121], ["Ga", "2b", 0.5, 0, 0], ["Sn", "4l", 0, 0.5, 0.3173]], "relaxed_in": "r²SCAN", "starting_structure": "a calculated one from the Alexandria database"}, "ground_state": {"method": "r²SCAN", "program": "dft", "energy_above_hull_meV_per_atom": 109, "magnetic_order": "none"}, "notes_on_the_results": {"notes": ["The free electrons' plasma energy is 6.74 eV (7.4 along a, 6.7 along b and 6.0 along c). The plasmon is given for light polarised along a, where the crystal conducts best. With the transitions between bands, the lowest plasmon lies at 10.23 eV, where that polarisation's ε₁ rises through zero and ε₂, with the free electrons' part, is 1.5.", "For light polarised along a, the ε₂ of the transitions between bands is already over 1 at 0.3 eV, the lowest energy that is looked at, so no onset is given. A clear window, in which it stays under 1 just above the plasmon, is looked for only where the plasmon lies under 5 eV.", "At 633 nm, depending on the polarisation, it reflects 81% along a, 74% along b and 82% along c, a contrast of 7 points by the unrounded values.", "The absorption of a small sphere of it in water has no strong, clear peak between 0.5 and 5 eV, but rises to 130 μm² per μm³ by 5 eV. The sphere's plasmon needs ε₁ near −3.5 and a small ε₂."]}, "run_times": {"this_property": ["r²SCAN single point with independent-particle optics (12 atoms, 256 k-points, 128-point k-mesh for the optics, 167 bands, k·p interpolation between the k-points): 3.9 min on 4 vCPUs (Intel Xeon)."]}}